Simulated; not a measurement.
{"formula": "RbPrNb2O7", "space_group": "Imma", "property": "phonon spectrum", "method": {"name": "harmonic phonons by finite displacements in r²SCAN", "program": "Our DFT code for the forces and phonopy 4.13 for the interpolation, with our own scripts for the force constants and sums", "known_error": "In our tests of r²SCAN, 11 of 136 crystals with a measured structure had an imaginary mode, and in 7 crystals whose lowest mode was at 20i to 73i cm⁻¹, VASP's lay within 9 cm⁻¹ of it."}, "notes": ["The force constants are from frozen waves at 5 distinct wavevectors, on a superlattice that is at least 10 Å across.", "The LO–TO splitting is from Born charges and ε∞ found by perturbation theory in our DFT code with r²SCAN.", "The zone's boundary is listed only where a wave doubles the cell.", "The dispersion's lines are in the reciprocal axes of the conventional cell, and run from Γ up to the wave that doubles the primitive cell. A point with * is interpolated, which is least sure for the lowest branches, and can make a real mode imaginary. At ζ = 0 the longitudinal modes have their shift for that direction.", "A negative frequency is an imaginary one.", "Wavevectors q are in the reciprocal axes of the conventional cell. After ≡ comes the shortest equivalent one.", "Our tests of these vibrations against measurement had no crystal with a partly filled 4f shell in the core.", "The remaining notes are on the crystal's structure and ground state.", "Pr is calculated as trivalent, with its 4f electrons held in the core, so their moment and levels are left out. Its PAW file is pslibrary's, regenerated with an added f projector that was set by agreement with VASP.", "Pr's filled 4f level can really lie above the anions' bands, and narrow the gap greatly.", "The gap in r²SCAN is usually too narrow, unless a real 4f level lies inside it."], "caution": "Some of these results are doubtful; see the notes after them.", "values": {"has_imaginary_modes": true, "most_imaginary_frequency_cm-1": -103, "most_imaginary_at": "Γ", "highest_frequency_cm-1": 938, "optical_frequencies_at_gamma_cm-1": [-103, -101, -91, 15, 40, 49, 73, 74, 90, 97, 99, 102, 108, 110, 121, 132, 144, 147, 147, 155, 159, 174, 174, 176, 184, 194, 194, 206, 210, 216, 220, 222, 240, 287, 290, 327, 339, 344, 349, 352, 359, 363, 370, 413, 427, 434, 449, 456, 472, 489, 509, 536, 546, 586, 588, 592, 607, 792, 820, 858, 902, 904, 938], "frequencies_at_zone_boundary_cm-1": {"q = (0, 0, 1) ≡ (0, 1, 0)": [-103, -101, -90, 13, 14, 25, 37, 48, 65, 66, 73, 93, 97, 100, 100, 108, 111, 122, 132, 137, 144, 151, 152, 156, 173, 179, 180, 189, 198, 200, 205, 207, 216, 219, 221, 239, 286, 291, 339, 339, 343, 350, 352, 359, 363, 371, 412, 427, 434, 456, 467, 472, 488, 536, 546, 565, 586, 588, 592, 607, 792, 819, 898, 908, 934, 937], "q = (0, 1/2, 1/2)": [-48, 33, 34, 36, 58, 58, 58, 69, 70, 70, 73, 74, 97, 105, 114, 118, 120, 131, 149, 156, 159, 161, 164, 164, 168, 183, 188, 202, 207, 221, 253, 260, 266, 267, 269, 284, 285, 293, 298, 306, 308, 321, 346, 365, 368, 382, 387, 395, 414, 414, 452, 485, 500, 542, 546, 555, 586, 592, 733, 738, 828, 830, 871, 889, 902, 917], "q = (1/2, 0, 1/2)": [10, 15, 49, 56, 67, 72, 76, 83, 86, 92, 94, 95, 98, 100, 105, 106, 126, 128, 133, 137, 149, 162, 180, 180, 193, 193, 196, 199, 234, 234, 234, 241, 249, 249, 283, 283, 316, 316, 334, 334, 342, 344, 364, 367, 372, 375, 399, 402, 403, 404, 463, 464, 523, 523, 551, 551, 578, 578, 767, 769, 785, 787, 873, 884, 885, 894], "q = (1/2, 1/2, 0)": [34, 34, 58, 58, 63, 63, 73, 73, 81, 81, 103, 103, 111, 111, 120, 120, 142, 142, 148, 148, 158, 158, 171, 171, 184, 184, 189, 189, 254, 254, 261, 261, 266, 266, 271, 271, 297, 297, 303, 303, 311, 311, 345, 345, 381, 381, 394, 394, 430, 430, 465, 465, 479, 479, 571, 571, 587, 587, 769, 769, 806, 806, 881, 881, 903, 903]}, "dispersion_cm-1": {"(ζ, 0, 0)": {"ζ = 0": [-103, -91, -75, 0, 0, 0, 15, 42, 49, 73, 74, 90, 97, 99, 105, 108, 110, 121, 132, 143, 147, 147, 155, 159, 174, 174, 184, 194, 194, 198, 210, 216, 220, 222, 240, 287, 290, 327, 339, 344, 349, 352, 359, 363, 370, 405, 413, 427, 434, 449, 457, 472, 489, 509, 536, 554, 586, 588, 607, 785, 792, 820, 858, 902, 904, 938], "ζ = 1/2*": [33, 34, 58, 58, 59, 69, 71, 75, 76, 83, 101, 105, 110, 112, 118, 121, 141, 143, 145, 153, 157, 160, 164, 177, 181, 187, 187, 189, 252, 258, 260, 262, 265, 268, 271, 271, 296, 299, 300, 305, 311, 311, 345, 346, 380, 382, 393, 396, 430, 430, 465, 465, 479, 480, 571, 571, 587, 587, 769, 769, 804, 808, 875, 890, 897, 907], "ζ = 1": [-103, -101, -90, 13, 14, 25, 37, 48, 65, 66, 73, 93, 97, 100, 100, 108, 111, 122, 132, 137, 144, 151, 152, 156, 173, 179, 180, 189, 198, 200, 205, 207, 216, 219, 221, 239, 286, 291, 339, 339, 343, 350, 352, 359, 363, 371, 412, 427, 434, 456, 467, 472, 488, 536, 546, 565, 586, 588, 592, 607, 792, 819, 898, 908, 934, 937]}, "(0, ζ, 0)": {"ζ = 0": [-103, -101, -91, 0, 0, 0, 15, 40, 70, 73, 74, 90, 99, 102, 108, 110, 110, 121, 132, 143, 147, 148, 155, 159, 174, 176, 179, 184, 194, 194, 206, 210, 216, 220, 222, 240, 287, 290, 339, 340, 344, 349, 352, 359, 363, 370, 413, 427, 434, 457, 467, 472, 489, 536, 546, 565, 586, 588, 592, 607, 792, 820, 902, 904, 933, 938], "ζ = 1/2*": [-103, -101, -91, 8, 14, 18, 31, 39, 69, 70, 73, 92, 99, 101, 104, 108, 110, 122, 132, 140, 143, 152, 155, 155, 174, 178, 179, 187, 196, 196, 205, 209, 216, 219, 221, 240, 286, 291, 339, 339, 343, 349, 352, 359, 363, 371, 413, 427, 434, 457, 467, 472, 488, 536, 546, 565, 586, 588, 592, 607, 792, 819, 899, 907, 934, 938], "ζ = 1": [-103, -101, -90, 13, 14, 25, 37, 48, 65, 66, 73, 93, 97, 100, 100, 108, 111, 122, 132, 137, 144, 151, 152, 156, 173, 179, 180, 189, 198, 200, 205, 207, 216, 219, 221, 239, 286, 291, 339, 339, 343, 350, 352, 359, 363, 371, 412, 427, 434, 456, 467, 472, 488, 536, 546, 565, 586, 588, 592, 607, 792, 819, 898, 908, 934, 937]}, "(0, 0, ζ)": {"ζ = 0": [-103, -101, -91, 0, 0, 0, 19, 40, 49, 73, 75, 90, 97, 99, 102, 108, 110, 121, 132, 143, 147, 147, 155, 159, 174, 176, 178, 184, 194, 206, 210, 216, 220, 221, 240, 287, 290, 319, 327, 339, 344, 349, 352, 359, 363, 413, 427, 434, 449, 457, 467, 482, 489, 509, 536, 546, 586, 588, 592, 738, 820, 835, 858, 902, 908, 938], "ζ = 1/2*": [-48, 33, 33, 36, 58, 59, 60, 63, 70, 73, 73, 77, 97, 105, 113, 118, 120, 132, 149, 157, 158, 162, 164, 164, 169, 182, 189, 202, 207, 221, 253, 260, 266, 267, 269, 285, 285, 293, 298, 306, 308, 321, 346, 365, 367, 382, 387, 396, 414, 414, 452, 485, 500, 542, 546, 555, 586, 592, 733, 738, 828, 831, 870, 891, 901, 917], "ζ = 1": [-103, -101, -90, 13, 14, 25, 37, 48, 65, 66, 73, 93, 97, 100, 100, 108, 111, 122, 132, 137, 144, 151, 152, 156, 173, 179, 180, 189, 198, 200, 205, 207, 216, 219, 221, 239, 286, 291, 339, 339, 343, 350, 352, 359, 363, 371, 412, 427, 434, 456, 467, 472, 488, 536, 546, 565, 586, 588, 592, 607, 792, 819, 898, 908, 934, 937]}}, "density_of_states": {"bin_width_cm-1": 50, "percent_of_modes": [5, 12, 13, 10, 9, 6, 8, 7, 5, 4, 3, 5, 0, 0, 1, 2, 2, 4, 2], "percent_imaginary": 1.7}, "mean_frequency_cm-1": null, "zero_point_energy_meV_per_atom": null, "vibrational_entropy_J_per_K_mol_atoms": null, "isochoric_heat_capacity_J_per_K_mol_atoms": null}, "structure": {"cell": {"a": 5.463, "b": 22.111, "c": 5.523}, "sites": [["Rb", "4a", 0, 0, 0], ["Pr", "4e", 0, 0.25, 0.0108], ["Nb", "8h", 0, 0.1475, 0.5045], ["O", "4e", 0, 0.25, 0.4362], ["O", "8g", 0.25, 0.1556, 0.25], ["O", "8g", 0.25, 0.6766, 0.25], ["O", "8h", 0, 0.0685, 0.5545]], "relaxed_in": "r²SCAN", "starting_structure": "a calculated one from the Materials Project"}, "ground_state": {"method": "r²SCAN", "program": "our DFT code", "energy_above_hull_meV_per_atom": 25, "magnetic_order_without_4f_moments": "none"}, "notes_on_the_results": {"notes": ["There are imaginary modes at 3 of the 5 wavevectors that were calculated. The lowest calculated mode is 103i cm⁻¹ at Γ. It has 100% of its kinetic energy on O. O moves furthest. So the crystal would distort at 0 K, unless zero-point motion prevents it. Heat can make such a structure stable, which harmonic phonons can't show.", "The optical frequencies at Γ are without the shift of the longitudinal modes, which takes none above the highest.", "The sums over the modes don't count as values, since they need every mode to be real. With every imaginary mode, which is 1.7% of all, taken as a real one of the same size, the sums over the zone give a mean frequency of 318 cm⁻¹, a zero-point energy of 59.2 meV per atom, and at 298 K an entropy of 25.8 and a heat capacity of 19.8 J/(K·mol of atoms). The lowest gap in the spectrum runs from 835 to 858 cm⁻¹."]}, "run_times": {"this_property": ["Our DFT code, r²SCAN single point (22 atoms, 72 k-points): 27 s on 4 vCPUs (AMD EPYC).", "Our DFT code, r²SCAN single point, 92 runs: from 13 s (22 atoms, 72 k-points) to 70 s (44 atoms, 36 k-points) on 16 vCPUs (AMD EPYC), summing to 48 min.", "Our DFT code, r²SCAN DFPT permittivity and Born charges with their ground state (22 atoms, 48 k-points, 192-point k-mesh for the field's response in a reduced basis): 6.7 min on 16 vCPUs (AMD EPYC).", "phonopy, phonon spectrum and thermal properties from given force constants (22 atoms): 8 s on 4 vCPUs (AMD EPYC).", "phonopy, phonon density of states from given force constants (22 atoms): 4 s on 4 vCPUs (AMD EPYC).", "phonopy, phonon dispersion from given force constants (22 atoms): 2 s on 4 vCPUs (AMD EPYC).", "Together these used 15 vCPU-hours."]}}